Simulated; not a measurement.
{"formula": "MgCu6Ge2", "space_group": "P4/mmm", "property": "orbital make-up of the electronic states", "method": {"name": "r²SCAN, with Löwdin's projections of the states", "program": "our DFT code", "known_error": "In our tests on 61 crystals, our DFT code and VASP agreed within 0.05 eV on a centre and 1 point on a share nine times in ten, but another choice of orbitals often changes a share by 10 to 60% of itself, and typically moves a centre by 0.1 eV, or by 0.3 for an early metal's d and 0.7 for a metal's p."}, "notes": ["Our DFT code projects the states on free atoms' orbitals, made orthogonal by Löwdin's method, and our own script averages over energy, so counts and shares are approximate.", "A shell's centre is the mean energy of the middle 80% of its filled states, over all its element's atoms, and its marks are the means around their 10% and 90% points. Its count includes its share of the bonds, so a formally empty shell has one too.", "Energies are from the Fermi level, and states are counted down to −12 eV, or −17 for Ge 4s and Ge 4p. A shell may have gaps between its marks, so its centre is a mean and needn't be a level. Weight in a distant band can pull a mark far out, and the centre too.", "Densities of states are of both spins, and are converged to about 5%, except beside narrow peaks and in dips. Those at the Fermi level are averaged over about 0.1 eV, so beside a steep edge they take in its tail.", "The rest of the states lies in shells that aren't named, such as most elements' outer s, or in no orbital, as between the atoms. Most metals' empty p shells aren't projected on, so their neighbours' counts and shares take in part of that weight."], "values": {"filled_shells": {"Cu 3d": {"electrons_per_atom": 9.8, "centre_eV": -3.24, "lower_mark_eV": -4.6, "upper_mark_eV": -2.0}, "Ge 4s": {"electrons_per_atom": 1.5, "centre_eV": -9.32, "lower_mark_eV": -11.6, "upper_mark_eV": -2.8}, "Ge 4p": {"electrons_per_atom": 3.6, "centre_eV": -3.79, "lower_mark_eV": -7.3, "upper_mark_eV": -0.7}}, "states_at_the_fermi_level_per_eV_per_atom": 0.28, "mean_states_per_eV_per_atom_in_ranges_from_the_fermi_level": {"−1.5 to 0 eV": 0.39, "−0.3 to 0 eV": 0.3, "0 to 0.3 eV": 0.29, "0 to 1.5 eV": 0.24}, "shares_at_the_fermi_level_percent": {"Ge 4p": 34, "Cu 3d": 25, "Ge 4s": 5, "the rest": 36}, "states_at_the_fermi_level_per_eV_per_atom_of_its_element": {"Cu 3d": 0.1, "Ge 4s": 0.063, "Ge 4p": 0.43}}, "structure": {"cell": {"a": 3.978, "c": 8.03}, "sites": [["Mg", "1a", 0, 0, 0], ["Cu", "1b", 0, 0, 0.5], ["Cu", "1d", 0.5, 0.5, 0.5], ["Cu", "4i", 0, 0.5, 0.3135], ["Ge", "2h", 0.5, 0.5, 0.1502]], "relaxed_in": "r²SCAN", "starting_structure": "a calculated one from the Alexandria database"}, "ground_state": {"method": "r²SCAN", "program": "our DFT code", "energy_above_hull_meV_per_atom": 100, "magnetic_order": "none"}, "notes_on_the_results": {"notes": ["Within 1.5 eV of the Fermi level the density of states, per eV and atom and averaged over about 0.1 eV, is highest (0.53) at −1.30 eV. Within 1.5 eV of the Fermi level it is lowest (0.21) at +0.80 eV."]}, "run_times": {"this_property": ["Our DFT code, r²SCAN single point with density of states (9 atoms, 405 k-points, 2,312-point k-mesh for the density of states): 13 s on 16 vCPUs (AMD EPYC)."]}}